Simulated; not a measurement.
{"material": "amorphous SiO₂/largely crystalline HfO₂ with an oxide layer of 50% B and 50% Bi", "family": "dipole layers between amorphous silica and largely crystalline hafnia", "design": {"dopant": "Bi", "codopant": "B", "share": 50}, "added_cations_1e14_per_cm2": {"B": 3.63, "Bi": 3.63}, "method": "Learned potentials made this structure. NEP89 quenched the two films, and PET-MAD relaxed them, and then, with every mass set to 25 u, melted the middle of the stack at 5000 K, held it at 3200 K for 4.5 ps, cooled it to 1400 K in 9 ps and then to 100 K, and relaxed it. r²SCAN at 500 eV (PAW, Γ point, dipole correction) then relaxed it for up to 12 steps, towards 0.12 eV/Å. Atoms tagged 0 stayed where the potentials put them, and those tagged 2 moved as one body. The undoped stacks' and crystalline oxides' values were calculated beforehand in the DFT code, with the same PAW files. A threshold shift is the vacuum step of a blank, which is the same stack with a layer of HfO₂, less this stack's.", "check_against_measurements": "This method missed its check: for six elements, differences between mean shifts were 0.32 V off, where 0.25 was allowed and predicting no change gives 0.44. That supports a large change's direction, and not its size. The other quantities are unchecked. No measured shift was compared for B. No measured shift was compared for Bi.", "limits": "There is no silicon channel, gate metal or fixed charge, and the layer was put at the interface by hand. The potentials have no explicit long-range electrostatics. PET-MAD's energies favour large dipoles more than r²SCAN's do, so it probably exaggerates differences between layers. The slab's free faces can set its gap. The melt's height is fixed by an assumed volume for each oxide, which the added thickness mostly repeats.", "note": "This is one small glass. Its step scatters from glass to glass by 0.6 to 1.2 V, depending on the layer, so only the mean of many is a prediction. A state's shares are as the DFT code divides it among the atoms, and another division would give other shares.", "zero_of_the_shifts": "The blank only adds HfO₂ to HfO₂, which should shift nothing, yet its vacuum step lies 0.26 ± 0.05 V from that of the stack with no layer, for an unknown cause. So the zero of these shifts is unsure by about that much, and those from the blank were mostly more negative than the measured ones.", "threshold_shift_of_all_cells_V": {"mean": -0.601, "standard_error": 0.066, "cells": 128, "mean_from_the_stack_with_no_layer": -0.336}, "r2SCAN": {"vacuum_step_hafnia_less_silica_eV": -1.738, "slab_gap_eV": 3.713, "highest_filled_state_shares": {"O": 0.8, "Si": 0.02, "Hf": 0.03, "Bi": 0.15, "B": 0.0}, "lowest_empty_state_shares": {"O": 0.41, "Si": 0.0, "Hf": 0.07, "Bi": 0.46, "B": 0.05}, "threshold_shift_V": 0.323, "largest_force_left_eV_per_angstrom": 0.104, "dopants": {"B": {"effective_coordination_number": 2.97, "oxygen_bond_angstrom": 1.373, "share_of_its_oxygens_on_Si": 0.36, "share_of_its_oxygens_on_Hf": 0.45}, "Bi": {"effective_coordination_number": 3.73, "oxygen_bond_angstrom": 2.2, "share_of_its_oxygens_on_Si": 0.25, "share_of_its_oxygens_on_Hf": 0.69}}, "Si_O_Si_bridges": 42, "oxygens_on_one_Si": 12, "O_O_bonds": 0}, "structure_from_the_learned_potentials": {"cell_angstrom": [10.5, 10.5, 29.0], "elements": "O O O O O Si Si O Si Si Si O Si Si O O O Si O Si Si O O Si Si Si O O O O O Si O O O O O O O O Si O O O Si O O O O O O O O Si O O O Si Si O Si Si Si O Si O Si O O O O O Hf O O O Hf O Hf O O O O O O O Hf O O O Hf Hf O O O O Hf O O O O O O Hf Hf O Hf O Hf O O Hf O O Hf Hf O O Hf O Hf O Hf O Hf O Hf O O Hf O Hf O O Hf O O O O O O O Hf Hf O O O O Bi O O O O O O B B B B O Bi Bi Bi O", "tags": "10101100000011110010110100110001001100111010000101011100101101001011011021122222121211221221222121211111111222211122211221121112221212122121121111111111111111111111", "positions_angstrom": [[9.787, 7.532, 10.59], [6.463, 9.793, 5.186], [8.442, 5.889, 12.169], [7.145, 3.904, 5.566], [5.939, 5.036, 12.413], [9.236, 0.848, 8.904], [5.062, 9.721, 6.024], [4.737, 3.018, 6.11], [2.286, 0.317, 6.103], [1.471, 7.931, 7.372], [6.609, 5.971, 8.459], [3.157, 4.156, 7.84], [2.136, 5.167, 11.964], [9.767, 6.035, 11.227], [1.206, 8.15, 8.949], [0.668, 5.898, 12.061], [5.326, 6.929, 8.084], [5.747, 4.28, 6.301], [3.606, 5.846, 12.389], [3.699, 2.698, 7.299], [0.19, 8.768, 10.044], [4.785, 2.419, 11.165], [3.79, 0.089, 5.467], [1.956, 1.193, 14.203], [8.681, 3.822, 6.134], [6.807, 9.943, 8.453], [9.708, 9.968, 9.605], [1.971, 0.991, 12.594], [4.597, 8.189, 5.914], [6.177, 4.528, 7.852], [0.676, 4.201, 8.478], [3.838, 1.842, 10.007], [8.748, 3.639, 7.754], [8.982, 10.395, 5.246], [1.054, 8.486, 13.88], [6.78, 5.963, 10.071], [1.889, 9.407, 6.815], [8.011, 6.479, 7.738], [9.693, 2.217, 9.672], [7.611, 0.83, 8.81], [2.142, 4.039, 9.123], [4.516, 2.015, 8.518], [3.341, 7.789, 14.988], [9.978, 0.842, 7.463], [9.97, 1.032, 5.847], [5.452, 10.163, 7.563], [8.366, 7.775, 5.423], [2.39, 2.585, 9.828], [2.732, 6.909, 7.12], [0.685, 6.862, 16.427], [0.962, 0.732, 5.239], [8.461, 7.499, 15.378], [3.434, 0.286, 10.474], [2.625, 8.897, 14.103], [9.45, 2.54, 5.487], [2.49, 1.681, 6.977], [1.149, 9.448, 11.143], [7.912, 9.303, 5.764], [2.424, 10.255, 11.649], [6.522, 9.11, 9.772], [9.066, 6.73, 6.478], [6.901, 6.202, 11.683], [4.341, 6.862, 6.775], [4.889, 5.607, 5.87], [9.916, 0.594, 15.822], [9.337, 5.275, 5.796], [9.737, 3.715, 9.033], [7.078, 0.882, 12.052], [0.046, 7.358, 6.808], [2.352, 5.066, 10.345], [9.477, 4.836, 10.165], [7.828, 9.237, 7.398], [9.521, 9.398, 22.274], [9.221, 5.884, 20.078], [8.546, 10.223, 17.928], [0.134, 0.648, 21.995], [6.853, 7.647, 23.366], [5.701, 2.398, 23.805], [4.262, 2.396, 22.285], [2.893, 9.389, 23.747], [4.015, 9.299, 20.116], [0.449, 5.898, 23.811], [4.075, 2.29, 20.231], [5.702, 5.901, 23.805], [4.053, 0.496, 18.019], [6.598, 9.458, 19.714], [6.854, 4.148, 23.371], [2.892, 5.892, 23.759], [9.313, 9.543, 20.22], [0.135, 4.146, 21.998], [9.518, 2.398, 22.277], [10.398, 9.202, 18.615], [2.856, 0.646, 21.8], [5.382, 4.146, 21.989], [2.893, 2.388, 23.764], [0.765, 4.113, 19.316], [9.52, 5.898, 22.273], [6.492, 7.784, 17.861], [0.45, 2.395, 23.814], [0.679, 7.461, 19.401], [1.671, 9.641, 19.326], [4.933, 0.921, 13.751], [3.24, 9.181, 12.605], [5.972, 2.253, 12.788], [7.666, 8.847, 16.618], [3.579, 7.962, 17.824], [2.81, 6.382, 16.315], [5.383, 7.644, 21.979], [4.264, 5.894, 22.284], [2.859, 7.634, 21.799], [8.14, 2.401, 23.743], [0.018, 5.864, 18.353], [6.708, 5.662, 19.592], [3.849, 6.027, 20.2], [1.602, 7.643, 23.384], [1.6, 4.143, 23.39], [8.109, 4.148, 21.786], [6.826, 2.536, 14.771], [7.937, 4.099, 19.553], [8.109, 0.652, 21.785], [6.85, 0.648, 23.368], [9.056, 7.635, 18.063], [7.636, 7.379, 19.62], [8.14, 9.398, 23.735], [2.94, 0.7, 19.666], [9.608, 2.514, 20.044], [5.03, 9.256, 18.251], [2.857, 4.135, 21.806], [0.45, 9.395, 23.812], [4.266, 9.394, 22.277], [5.977, 9.963, 16.434], [1.602, 0.644, 23.386], [9.247, 1.874, 16.548], [0.137, 7.648, 21.99], [7.822, 0.504, 19.688], [5.702, 9.398, 23.798], [8.141, 5.902, 23.738], [2.626, 4.843, 15.167], [8.111, 7.646, 21.783], [7.073, 2.303, 19.409], [9.029, 4.496, 17.826], [5.38, 0.648, 21.983], [10.269, 8.236, 15.309], [2.676, 7.644, 19.617], [6.508, 7.629, 12.264], [2.03, 3.919, 12.981], [6.602, 3.956, 17.18], [2.118, 5.868, 18.197], [5.082, 1.38, 15.771], [4.346, 3.959, 13.684], [4.636, 5.495, 16.983], [0.409, 1.223, 14.702], [2.768, 2.472, 14.759], [2.654, 10.36, 14.879], [1.325, 1.862, 19.319], [2.878, 3.824, 14.164], [5.658, 4.797, 17.093], [0.381, 2.802, 19.55], [4.605, 5.007, 12.833], [0.314, 9.885, 16.639], [8.407, 3.626, 15.787], [3.109, 4.178, 19.433], [5.865, 9.569, 11.695], [8.89, 9.996, 15.19]]}, "structure_after_r2SCAN": {"cell_angstrom": [10.5, 10.5, 29.0], "elements": "O O O O O Si Si O Si Si Si O Si Si O O O Si O Si Si O O Si Si Si O O O O O Si O O O O O O O O Si O O O Si O O O O O O O O Si O O O Si Si O Si Si Si O Si O Si O O O O O Hf O O O Hf O Hf O O O O O O O Hf O O O Hf Hf O O O O Hf O O O O O O Hf Hf O Hf O Hf O O Hf O O Hf Hf O O Hf O Hf O Hf O Hf O Hf O O Hf O Hf O O Hf O O O O O O O Hf Hf O O O O Bi O O O O O O B B B B O Bi Bi Bi O", "tags": "10101100000011110010110100110001001100111010000101011100101101001011011021122222121211221221222121211111111222211122211221121112221212122121121111111111111111111111", "positions_angstrom": [[9.784, 7.57, 10.61], [6.463, 9.793, 5.186], [8.439, 5.909, 12.16], [7.145, 3.904, 5.566], [5.927, 5.054, 12.422], [9.219, 0.86, 8.894], [5.062, 9.721, 6.024], [4.737, 3.018, 6.11], [2.286, 0.317, 6.103], [1.471, 7.931, 7.372], [6.609, 5.971, 8.459], [3.157, 4.156, 7.84], [2.137, 5.206, 11.904], [9.759, 6.059, 11.208], [1.189, 8.145, 8.944], [0.664, 5.922, 12.034], [5.326, 6.929, 8.084], [5.747, 4.28, 6.301], [3.602, 5.874, 12.349], [3.699, 2.698, 7.299], [0.176, 8.794, 10.019], [4.761, 2.569, 11.122], [3.79, 0.089, 5.467], [1.872, 1.249, 14.108], [8.681, 3.822, 6.134], [6.807, 9.943, 8.453], [9.664, 9.966, 9.584], [1.949, 1.063, 12.504], [4.597, 8.189, 5.914], [6.177, 4.528, 7.852], [0.676, 4.201, 8.478], [3.84, 1.906, 10.0], [8.748, 3.639, 7.754], [8.982, 10.395, 5.246], [0.966, 8.571, 13.731], [6.779, 5.956, 10.07], [1.889, 9.407, 6.815], [8.011, 6.479, 7.738], [9.686, 2.222, 9.674], [7.597, 0.847, 8.785], [2.141, 4.059, 9.109], [4.516, 2.015, 8.518], [3.243, 7.835, 14.861], [9.978, 0.842, 7.463], [9.97, 1.032, 5.847], [5.452, 10.163, 7.563], [8.366, 7.775, 5.423], [2.377, 2.614, 9.827], [2.732, 6.909, 7.12], [0.477, 6.952, 16.235], [0.962, 0.732, 5.239], [8.271, 7.589, 15.144], [3.49, 0.345, 10.457], [2.532, 8.961, 14.001], [9.45, 2.54, 5.487], [2.49, 1.681, 6.977], [1.155, 9.541, 11.049], [7.912, 9.303, 5.764], [2.426, 10.324, 11.581], [6.519, 9.124, 9.782], [9.066, 6.73, 6.478], [6.891, 6.214, 11.678], [4.341, 6.862, 6.775], [4.889, 5.607, 5.87], [9.769, 0.665, 15.631], [9.337, 5.275, 5.796], [9.736, 3.719, 9.03], [7.036, 0.924, 11.971], [0.046, 7.358, 6.808], [2.351, 5.125, 10.291], [9.473, 4.857, 10.15], [7.828, 9.237, 7.398], [9.219, 9.464, 22.054], [8.953, 5.95, 19.852], [8.303, 10.294, 17.706], [-0.168, 0.714, 21.774], [6.55, 7.713, 23.145], [5.399, 2.464, 23.584], [3.96, 2.462, 22.064], [2.591, 9.455, 23.527], [3.76, 9.372, 19.895], [0.147, 5.964, 23.59], [3.78, 2.359, 20.016], [5.4, 5.967, 23.584], [3.796, 0.562, 17.796], [6.338, 9.534, 19.498], [6.551, 4.214, 23.15], [2.59, 5.958, 23.538], [9.04, 9.611, 20.003], [-0.168, 4.212, 21.778], [9.216, 2.464, 22.057], [10.143, 9.264, 18.418], [2.554, 0.712, 21.579], [5.079, 4.212, 21.768], [2.591, 2.454, 23.543], [0.528, 4.18, 19.114], [9.218, 5.964, 22.053], [6.262, 7.875, 17.631], [0.147, 2.461, 23.594], [0.419, 7.532, 19.221], [1.415, 9.692, 19.126], [4.859, 1.019, 13.647], [3.213, 9.24, 12.536], [5.965, 2.32, 12.709], [7.447, 8.927, 16.381], [3.337, 8.03, 17.628], [2.6, 6.46, 16.16], [5.081, 7.71, 21.759], [3.962, 5.96, 22.064], [2.557, 7.7, 21.578], [7.838, 2.468, 23.522], [-0.215, 5.949, 18.154], [6.455, 5.74, 19.351], [3.581, 6.081, 19.989], [1.299, 7.709, 23.163], [1.298, 4.209, 23.17], [7.807, 4.214, 21.565], [6.786, 2.618, 14.654], [7.674, 4.167, 19.319], [7.807, 0.718, 21.565], [6.548, 0.714, 23.148], [8.818, 7.702, 17.845], [7.382, 7.453, 19.39], [7.838, 9.464, 23.515], [2.666, 0.764, 19.433], [9.341, 2.602, 19.817], [4.784, 9.326, 18.026], [2.555, 4.202, 21.586], [0.148, 9.462, 23.591], [3.964, 9.46, 22.056], [5.756, 10.051, 16.232], [1.3, 0.71, 23.166], [9.145, 1.958, 16.371], [-0.165, 7.714, 21.769], [7.562, 0.571, 19.461], [5.399, 9.464, 23.577], [7.839, 5.968, 23.517], [2.443, 4.897, 15.041], [7.809, 7.712, 21.562], [6.81, 2.372, 19.179], [8.836, 4.552, 17.622], [5.077, 0.714, 21.762], [10.086, 8.317, 15.08], [2.418, 7.719, 19.417], [6.5, 7.644, 12.244], [2.033, 3.915, 12.861], [6.44, 4.119, 16.963], [1.874, 5.953, 18.024], [4.953, 1.525, 15.656], [4.295, 4.021, 13.709], [4.42, 5.591, 16.847], [0.308, 1.272, 14.541], [2.676, 2.52, 14.708], [2.556, 10.415, 14.79], [1.034, 1.906, 19.076], [2.806, 3.869, 14.093], [5.473, 4.93, 16.914], [0.118, 2.874, 19.321], [4.585, 5.034, 12.83], [0.116, 9.926, 16.454], [8.35, 3.733, 15.59], [2.863, 4.236, 19.196], [5.86, 9.593, 11.69], [8.729, 10.092, 14.977]]}, "run_times": ["melt and quench of 2 cells with the learned potential PET-MAD, 64 runs (164 atoms): 2,165 to 8,249 s each on 4 vCPUs (AMD EPYC, Intel Xeon).", "r²SCAN relaxation, 128 runs (164 atoms): 113 to 926 s each on 16 vCPUs (AMD EPYC, Intel Xeon).", "HSE06 single point, 4 runs (164 atoms): 850 to 1,168 s each on 16 vCPUs (Intel Xeon)."]}